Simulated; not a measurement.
{"film": "amorphous InGaZnO₄ of low density (4.75 g/cm³)", "defect": "two H in an oxygen vacancy", "method": "Plane-wave PAW DFT in VASP 6.6.1, with the potentials In_d, Ga_d_GW, Zn, O and H, at 450 eV, in a periodic amorphous cell of about 72 metal atoms, made self-consistent at the one k-point (¼, ¼, ¼). Each run begins with a rough one in PBEsol, which in a charged cell gives a BRMIX warning, as it starts from neutral atoms. Every run is a single point at a structure that r²SCAN relaxed in our DFT code, in a cell that a learned potential had quenched. A defect's structure is a minimum from a search about one site. It needn't be the lowest there, nor its charge the stable one. The cell has one defect for about 100 O, and a uniform background cancels any charge. Its O are matched to the perfect film's by the least movement, which also names any vacant site, and a distance from the defect is from the nearest of that site and its H. r²SCAN and LAK are meta-GGAs, and HSE06 is a screened hybrid. A shift is a core electron's binding energy, as XPS sees it, less its element's mean in the perfect cell. An initial-state shift has no hole, and is that of the depth of r²SCAN's 1s level, for the metals too. A shift with the hole comes from the cost in total energy of taking an electron from one atom's O 1s, In 3d, Ga 2p or Zn 2p shell and out of the cell, while the valence electrons relax, without spin, and the atoms and the other core electrons are held. That cost less the 1s level's depth is set against its mean over eight O, or two atoms of that metal, drawn at random from the perfect cell, and the difference is added to the initial-state shift. A defect's cell is aligned with the perfect one on the levels of the half of the atoms that lie furthest from the defect. The atoms described are any hydroxyl's O, the nearest metal to any H on metal and, where electrons are trapped, the nearby metal or pair of metals whose spheres gain most s electrons in r²SCAN. Beside an H, those must also match the metals that hold the electrons in our DFT code. If that leaves no O or no metal, the most changed one is added, which is that within 4 Å whose 1s level the defect moves most, up or down. In, Ga and Zn count as bonded to O within 2.65, 2.35 and 2.5 Å, and to H within 2.45, 2.2 and 2.25, and H to O within 1.3.", "film's_making": "The film is modelled by 8 cubic, periodic and stoichiometric cells of 168 atoms, with no surface and no hydrogen of their own. A learned potential cooled each from a melt, at 10 K/ps from 1,900 to 700 K, in a swollen box that it then released, which left it less dense, with wider voids. r²SCAN relaxed the cells to zero pressure, though a cube keeps a shear stress of about 1 GPa, and aged them: it put a vacancy (neutral, and +2) or a proton at each O, or a hydride beside each metal atom, relaxed, undid that and relaxed again, and kept any form that was over 0.04 eV lower with no O–O or metal–metal bond. A wider search can still find lower ones. A sputtered or ALD film isn't made so, and its structure may differ.", "known_errors": "An initial-state shift can have the wrong sign beside a defect: in our first 450 or so defects, r²SCAN's hole added 0.4 to 1.0 eV at a hydroxyl, and took 0.3 to 1.0 eV from a metal with trapped electrons, 0.2 ± 0.1 from a hydride's metal and 0.1 ± 0.2 from an O beside a vacancy. Beside a charged defect that was alone, with no free carriers, the shifts would be roughly 0.2 eV higher for each positive charge and lower for each negative one, which can be 100% of them, and that isn't added. The few drawn atoms leave the zero of the shifts with a hole unsure by about 0.04 eV, or 8% of a shift of 0.5 eV. In five defects' cells, a cutoff of 600 eV or four k-points moved r²SCAN's shifts by at most 0.01 eV, or 2% of their mean size. Between gases, such shifts were within about 5% of those of PySCF with all electrons, though each metal had only two or three gases. No larger cell was tried, and no second code has repeated a film.", "lab_check": "Against hydroxyls' measured O 1s shifts in eight crystalline hydroxides and oxyhydroxides, r²SCAN's were 14% (0.16 eV) off on average, mostly too small, which passes our bar of 25%. LAK's and HSE06's were 12% off. In amorphous InGaZnO₄, ZnGa₂O₄ and ZnAl₂O₄, seven separations of O 1s from a metal's line, less the same in that metal's own oxide, were 92% (0.23 eV) off in r²SCAN, which misses that bar, though the sources themselves scatter by 0.1 to 0.3 eV. The shifts of metal–metal bonds in GaSe and InSe had the right sign and were 33% too small, but are too few for a test. No shift at a vacancy or a hydride was checked.", "series": "XPS shifts: pairs of H in oxygen vacancies in amorphous InGaZnO₄ of low density (4.75 g/cm³)", "cell": {"name": "cell 5, site 150", "atoms_with_no_defect": "In24 Ga24 Zn24 O96", "side_Å": 13.77, "film's_density_g/cm³": 4.75}, "charge": "0", "hydrogen_is": "two H on metals", "metals_about_the_vacant_site_in_the_perfect_film": "In2Ga", "atoms_within_4_Å_of_the_defect_or_described_below,_by_their_numbers_in_this_cell,_xyz_in_Å": "the vacant site: -0.25 2.09 1.78; H 167: 0.00 0.00 0.00; H 168: -0.56 2.11 1.75; Ga 28: -0.65 3.09 0.43; In 6: 1.24 0.15 -1.44; In 23: -0.72 0.35 2.66; In 14: -0.88 -1.83 -0.05; In 17: 2.06 1.65 1.16; O 108: -0.43 -1.18 -2.15; O 132: -1.92 -0.79 1.43; O 133: 0.82 2.34 -0.49; O 146: 1.41 0.37 2.70; O 118: 0.90 -2.27 0.91; O 86: -1.33 1.52 4.30; O 78: -2.39 3.05 -0.10; O 95: 2.77 0.08 0.10; O 164: -1.39 4.44 3.04; O 135: 0.00 4.79 0.65; Zn 51: 2.33 -1.21 1.50; Ga 34: -1.76 3.28 4.47; O 157: 2.65 3.47 1.68; O 125: 2.21 -1.50 -2.41; O 79: 1.00 1.26 -3.23; Zn 62: 1.91 4.97 0.56; O 144: -2.40 -2.69 -1.35; In 20: -2.47 -1.19 -2.77; Ga 27: 2.56 4.39 3.23; Ga 44: -0.29 5.92 2.63; Zn 50: 1.00 2.99 -2.39; Ga 36: 0.69 -2.23 -3.21; O 80: -0.46 -1.04 4.23", "atoms": [{"line": "O 1s of atom 108", "is": "the most changed O within 4 Å", "neighbours_(and_how_many_O_each_metal_has)": "Ga at 1.86 Å (4 O), In at 2.13 Å (5 O), In at 2.24 Å (5 O), In at 2.25 Å (5 O)", "from_the_defect_Å": 2.49, "in_the_perfect_film": "Ga at 1.94 Å (4 O), In at 2.20 Å (5 O), In at 2.23 Å (5 O), In at 2.24 Å (5 O)", "moved_from_there_Å": 0.31, "initial-state_shift_in_r²SCAN_eV": 0.18, "of_which_the_change_from_the_perfect_film_eV": -0.73, "shift_with_the_hole_eV": {"r²SCAN": 0.0, "LAK": -0.01, "HSE06": 0.02}}, {"line": "In 3d of atom 6", "is": "the nearest metal to an H on metal", "neighbours": "O at 2.12, 2.15, 2.17, 2.25 and 2.43 Å; H at 1.91 Å; nearest metal Zn at 3.01 Å", "from_the_defect_Å": 1.91, "in_the_perfect_film": "O at 2.08, 2.12, 2.14, 2.16 and 2.23 Å; nearest metal Zn at 2.92 Å", "moved_from_there_Å": 0.29, "initial-state_shift_in_r²SCAN_eV": 0.05, "of_which_the_change_from_the_perfect_film_eV": -0.17, "shift_with_the_hole_eV": {"r²SCAN": -0.12, "LAK": -0.12, "HSE06": -0.16}}, {"line": "Ga 2p of atom 28", "is": "the nearest metal to an H on metal", "neighbours": "O at 1.82, 1.84 and 1.89 Å; H at 1.64 Å; nearest metal In at 3.16 Å", "from_the_defect_Å": 1.64, "in_the_perfect_film": "O at 1.81, 1.82, 1.83 and 1.90 Å; nearest metal In at 3.00 Å", "moved_from_there_Å": 0.16, "initial-state_shift_in_r²SCAN_eV": 0.53, "of_which_the_change_from_the_perfect_film_eV": 0.71, "shift_with_the_hole_eV": {"r²SCAN": 0.29, "LAK": 0.29, "HSE06": 0.3}}], "other_atoms_within_4_Å": {"columns": "the atom (and its neighbours), its distance from the defect in Å, its initial-state shift in r²SCAN, and the change in that from the perfect film, in eV", "rows": ["In 23 (4 O and 1 H, was 5 O) 1.98 0.27 0.55", "In 14 (5 O and 1 H, was 5 O) 2.04 0.09 -0.19", "In 17 (4 O, was 5 O) 2.44 0.39 0.52", "O 132 (In2Zn) 2.52 0.13 -0.20", "O 133 (In2GaZn) 2.52 0.30 0.19", "O 146 (In2Zn2) 2.56 0.17 0.47", "O 118 (InGaZn) 2.60 -0.54 -0.27", "O 86 (In2Ga) 2.73 0.05 0.21", "O 78 (Ga2Zn) 2.77 0.33 0.11", "O 95 (In2Zn) 2.77 -0.15 -0.04", "O 164 (Ga2Zn) 2.79 -0.09 0.05", "O 135 (Ga2Zn2, was GaZn2) 2.94 0.23 0.40", "Zn 51 (4 O) 3.02 -0.01 0.11", "Ga 34 (4 O) 3.19 -0.10 0.03", "O 157 (InGaZn) 3.22 0.43 0.19", "O 125 (InGaZn) 3.60 -0.10 -0.33", "O 79 (InZn2, was In2Zn2) 3.61 -0.34 -0.23", "Zn 62 (4 O) 3.80 0.60 0.19", "O 144 (In3Zn) 3.85 0.19 -0.35", "In 20 (5 O) 3.89 -0.22 -0.35", "Ga 27 (4 O) 3.91 0.04 0.00", "Ga 44 (5 O, was 4 O) 3.92 0.14 -0.05", "Zn 50 (4 O) 3.96 0.00 -0.04", "Ga 36 (4 O) 3.97 -0.06 -0.40", "O 80 (In3Zn) 3.98 0.03 0.04"]}, "initial-state_shifts_in_r²SCAN_of_the_cell's_95_O": {"mean_change_from_the_perfect_film_of_the_15_within_4_Å_eV": -0.03, "greatest_eV": {"here": 0.86, "at_the_same_sites_in_the_perfect_film": 0.91}, "number_over_+0.8_eV": {"here": 3, "at_the_same_sites_in_the_perfect_film": 2}}, "mean_seconds_for_one_hole_on_16_vCPUs,_with_the_last_two_starting_from_r²SCAN's_orbitals": {"the start in PBEsol": 259, "r²SCAN": 427, "LAK": 547, "HSE06": 2550}, "run_times": ["r²SCAN ground state, with core levels and field gradients, in VASP, 2 runs (168 to 169 atoms): 758 to 790 s each on 16 vCPUs (Intel Xeon).", "single points with a core hole in r²SCAN, then LAK, then HSE06, in VASP, 3 runs (169 atoms): 3,020 to 4,416 s each on 16 vCPUs (AMD EPYC).", "LAK ground state, with core levels and field gradients, in VASP (169 atoms): 952 s on 16 vCPUs (AMD EPYC).", "HSE06 ground state, with core levels and field gradients, in VASP (169 atoms): 4,107 s on 16 vCPUs (AMD EPYC)."]}